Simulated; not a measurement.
{"formula": "Fe3(PO4)2(OH)2", "space_group": "P2_1/c", "property": "lattice thermal conductivity", "of": {"temperature_K": 600}, "method": {"name": "the phonons' Boltzmann equation with three-phonon, four-phonon and isotope scattering but none by spins, and wave-like tunnelling between branches, on forces from r²SCAN+U", "program": "The DFT code, phono3py 4.13 and FourPhonon 1.3, with our own scripts for the force constants", "known_error": "In our test of r²SCAN near 300 K on 7 crystals with such strongly damped phonons, it was typically a factor of 1.4 from the measured value, and mostly too low. None of those was a metal or a magnet, or held hydrogen."}, "notes": ["The conductivity is a mean over directions, for the perfect lattice as it is at 0 K, whether or not that survives to this temperature.", "The force constants were fitted to the forces in 70 randomly displaced supercells, with Born charges found by perturbation theory with PBEsol+U, on the crystal as relaxed in that, with a U of 3.5 eV on Fe.", "The forces are those of the antiferromagnetic state that was calculated, at 0 K. Heat that the spins carry is left out, and so is their scattering of phonons. That scattering would lower the lattice's part, above all where the spins are disordered. In our test at 300 K, MnF₂, MnO and MnTe, and NiO and Fe₂O₃ with a U, came out at 0.7 to 1.4 times their measured conductivities, but Cr₂O₃ at 3.4 times.", "The strongest bonds set the cubic forces' share, which says little of a loosely held atom.", "The carriers' medians are weighted by the heat that each mode carries, and that of the free path needn't be the product of the other two. These medians follow whichever modes still carry the heat, so more scattering can raise them.", "Branches are counted from the lowest at each wavevector.", "The phonons' mesh has 175 wavevectors, and a listed mode's share of the heat is that of all its equivalent wavevectors together. The modes nearest Γ also stand for the longer waves that the mesh misses, so their shares, and those of the lowest frequencies, depend on the mesh. The four-phonon rates are sampled at random, so the lifetime and share of a mode that is scattered mostly that way can be far off.", "Tunnelling between branches is in the conductivity, and is left out of the shares of the heat and of the medians.", "Hydrogen's zero-point motion is large, and its effect on the force constants is left out. In our test, r²SCAN gave LiH 1.5 times its measured conductivity, and NaH 3 times a pressed pellet's.", "An element's sites are numbered in the order in which the structure lists them.", "The heat capacity and the diffusivity too are the vibrations' alone.", "Wavevectors q are in the reciprocal axes of the conventional cell.", "The remaining notes are on the crystal's structure and ground state.", "In our tests on oxides, the gap in r²SCAN with a U missed measured ones by 0.5 eV on average, and was about as often too wide as too narrow.", "r²SCAN+U can choose the wrong magnetic order, or give one to a crystal that really has none."], "caution": "Some of these results are doubtful; see the notes after them.", "values": {"conductivity_W_per_m_K": 2.0, "conductivity_by_axis_W_per_m_K": {"a": 2.2, "b": 2.1, "c": 1.5}, "principal_conductivities_W_per_m_K": [1.5, 2.1, 2.2], "isotopically_pure_conductivity_W_per_m_K": 2.0, "conductivity_in_100_nm_grains_W_per_m_K": 1.9, "conductivity_by_axis_within_one_100_nm_grain_W_per_m_K": {"a": 2.1, "b": 2.0, "c": 1.5}, "frequency_below_which_heat_is_carried_in_100_nm_grains_cm-1": {"50%": 79, "90%": 248}, "percent_of_heat_by_the_lowest_three_branches_in_100_nm_grains": 56, "lattice_thermal_diffusivity_mm2_per_s": 0.6, "isochoric_heat_capacity_MJ_per_m3_K": 3.27, "heat_carriers": {"median_free_path_nm": 4.6, "median_speed_km_per_s": 3.1, "median_lifetime_ps": 1.3, "percent_of_heat_capacity_that_carries_half_the_heat": 0.91}, "frequency_below_which_heat_is_carried_cm-1": {"50%": 74, "90%": 230}, "percent_of_heat_by_frequency_cm-1": {"0 to 50": 28, "50 to 100": 39, "100 to 150": 15, "150 to 200": 7, "200 to 250": 3, "250 to 300": 2, "300 to 350": 2, "350 to 400": 1, "over 400": 5}, "percent_of_heat_by_branch": {"1": 24, "2": 25, "3": 10, "4": 7, "5": 3, "6": 3, "7 to 102": 28}, "modes_that_carry_the_most_heat": [{"branch": 1, "at": "q = (0, 1/5, 0)", "equivalent_wavevectors": 2, "frequency_cm-1": 35, "speed_km_per_s": 3.8, "lifetime_ps": 7.0, "percent_of_heat": 2.6}, {"branch": 3, "at": "q = (0, 1/5, 0)", "equivalent_wavevectors": 2, "frequency_cm-1": 57, "speed_km_per_s": 6.1, "lifetime_ps": 2.7, "percent_of_heat": 2.5}, {"branch": 2, "at": "q = (0, 1/5, 1/5)", "equivalent_wavevectors": 4, "frequency_cm-1": 57, "speed_km_per_s": 4.1, "lifetime_ps": 3.6, "percent_of_heat": 2.4}, {"branch": 2, "at": "q = (1/7, 1/5, −1/5)", "equivalent_wavevectors": 4, "frequency_cm-1": 47, "speed_km_per_s": 3.5, "lifetime_ps": 4.8, "percent_of_heat": 2.4}, {"branch": 2, "at": "q = (1/7, 0, 0)", "equivalent_wavevectors": 2, "frequency_cm-1": 33, "speed_km_per_s": 4.3, "lifetime_ps": 6.5, "percent_of_heat": 2.3}, {"branch": 2, "at": "q = (0, 1/5, 0)", "equivalent_wavevectors": 2, "frequency_cm-1": 37, "speed_km_per_s": 4.1, "lifetime_ps": 5.5, "percent_of_heat": 2.3}, {"branch": 2, "at": "q = (1/7, 1/5, 0)", "equivalent_wavevectors": 4, "frequency_cm-1": 42, "speed_km_per_s": 3.4, "lifetime_ps": 5.1, "percent_of_heat": 2.3}, {"branch": 1, "at": "q = (1/7, 0, −1/5)", "equivalent_wavevectors": 2, "frequency_cm-1": 31, "speed_km_per_s": 3.4, "lifetime_ps": 7.8, "percent_of_heat": 2.2}], "heat_capacity_weighted_anharmonic_linewidth_percent_of_frequency": 7.6, "that_linewidth_without_four_phonon_scattering_percent": 4.5, "cubic_forces_at_classical_thermal_displacements_percent_of_harmonic": 21, "four_phonon_percent_of_heat_carrying_phonons_scattering": 29, "tunnelling_percent_of_conductivity": 47}, "structure": {"cell": {"a": 7.226, "b": 7.6, "c": 7.52, "beta": 119.88}, "sites": [["Fe", "2a", 0, 0, 0], ["Fe", "4e", 0.2675, 0.2312, 0.4907], ["H", "4e", 0.3943, 0.0633, 0.2966], ["P", "4e", 0.2467, 0.6091, 0.2417], ["O", "4e", 0.0518, 0.7258, 0.1053], ["O", "4e", 0.1804, 0.0185, 0.8606], ["O", "4e", 0.2641, 0.1348, 0.2377], ["O", "4e", 0.3179, 0.5008, 0.1145], ["O", "4e", 0.4301, 0.7264, 0.3885]], "relaxed_in": "r²SCAN+U (U = 2.5 eV on Fe)", "starting_structure": "a measured one from the Crystallography Open Database"}, "ground_state": {"method": "r²SCAN+U", "program": "dft", "energy_above_hull_meV_per_atom": 0, "magnetic_order": "antiferromagnetic"}, "notes_on_the_results": {"notes": ["The direction of the lowest principal value lies 14° from c.", "The conductivity would be 29% higher without four-phonon scattering, and unchanged in the relaxation-time approximation.", "Our own correction for the longest sound waves, which phono3py's mesh samples poorly, gives 8% of the conductivity.", "The grains' walls are taken to scatter every phonon. The conductivity in grains includes 0.91 W/(m K) of tunnelling, which was calculated again with the walls' scattering added to the modes' widths. The values by axis within one grain include tunnelling.", "Tunnelling isn't calculated again for the mean values without four-phonon scattering and with one isotope of each element, but is held at 0.91 W/(m K).", "By the fitted force constants, the lowest optical mode at Γ is 63 cm⁻¹, with 93% of its kinetic energy on O (34% on O5 and 21% on O1); and the lowest mode of the waves that double the cell, at q = (1/2, 1/2, 1/2), is 59 cm⁻¹, with 73% of its kinetic energy on O (26% on O5 and 16% on O2) and 21% on Fe (14% on Fe1). A mode can be low because its atoms are heavy, so these shares needn't show which atom is held most loosely.", "At 600 K its phonons are strongly damped. Heat then also shifts their frequencies, which is left out, and can change the value by a third or more.", "A separate calculation of its harmonic spectrum, by frozen waves, found no imaginary mode at its own wavevectors."]}, "run_times": {"this_property": ["Drawing of randomly displaced supercells: 4 s on 4 vCPUs (AMD EPYC).", "r²SCAN+U single point, 74 runs (spin-polarised): from 60 s (136 atoms, 6 k-points) to 11 min (170 atoms, 6 k-points) on 16 vCPUs, summing to 5.3 h.", "PBEsol+U single point, 3 runs (34 atoms, spin-polarised): from 10 s to 38 s (both of those: 36 k-points) on 16 vCPUs, summing to 79 s.", "PBEsol+U search for the lowest filling of the orbitals (34 atoms, 8 k-points, spin-polarised, light settings): 75 s on 4 vCPUs (Intel Xeon).", "PBEsol+U relaxation (34 atoms, 36 k-points, spin-polarised, 8 steps): 24 s on 16 vCPUs (AMD EPYC).", "PBEsol+U single point with band energies, 2 runs (34 atoms, 120 k-points, spin-polarised): 31 s (bands at 108 k-points) and 1.8 min (bands at 104 k-points) on 16 vCPUs.", "PBEsol+U DFPT permittivity and Born charges with their ground state (34 atoms, 60 k-points, further k-points of its own for the field's response, spin-polarised): 5.3 min on 16 vCPUs (AMD EPYC).", "phono3py and FourPhonon, phonon Boltzmann transport with three-phonon scattering and randomly sampled four-phonon processes, after a fit of force constants to given forces (34 atoms, 175 three-phonon q-points): 15 min on 16 vCPUs (Intel Xeon).", "Together these used 91 vCPU-hours."]}}